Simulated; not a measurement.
{"formula": "K2Ag2HgCl6", "space_group": "C2/m", "property": "relaxed structure and formation energy", "method": {"name": "r²SCAN+rVV10", "program": "dft"}, "notes": ["A learned potential took the relaxation's first steps, and DFT finished it. No distortion of lower symmetry was looked for, except any that an order of spins or orbitals brings, so the crystal may be unstable against one.", "The values with spin–orbit coupling rest on a further run, with no atom moved. All the others leave it out.", "The hull is built from a list of measured and predicted phases of these elements, in the same method. Most of those were relaxed by a learned potential and then loosely by DFT, which in a few left the potential's cell as it was.", "In our tests the cohesive energies of 22 transition metals missed by 0.4 eV per atom on average, and a compound carries its elements' errors in proportion.", "A label such as Cl1 counts that element's sites, in the structure's order.", "The formation energy is relative to bcc K, fcc Ag, solid Hg and Cl₂ molecules.", "Our list of phases has no other structure of this formula, so none was compared.", "r²SCAN+rVV10 puts Cu's and Ag's filled d levels too high, so such a compound's gap is typically 1 to 2 eV too narrow, and can close."], "values": {"formation_energy_eV_per_atom": -1.28, "energy_above_hull_meV_per_atom": 45, "cohesive_energy_eV_per_atom": 2.81, "band_gap_eV": 2.22, "gap_is_direct": false, "least_direct_gap_eV": 2.43, "density_g_per_cm3": 4.07, "volume_Å3_per_atom": 26.26, "magnetic_order": "none", "formation_energy_with_spin_orbit_eV_per_atom": -1.276, "band_gap_with_spin_orbit_eV": 2.21, "least_direct_gap_with_spin_orbit_eV": 2.4, "dimensions_of_bonding": 3, "is_polar": false, "nearest_neighbours_Å": {"Hg–Cl": 2.44, "Ag–Cl": 2.59, "K–Cl": 3.05}, "neighbours": {"K": "6 Cl (2 at 3.05, 2 at 3.06 and 2 at 3.07 Å) [KCl₆ octahedron, angles 78 to 102°]", "Ag": "6 Cl (2 at 2.59, 2 at 2.82 and 2 at 3.01 Å) [AgCl₆ octahedron, uneven bonds, angles 74 to 106°]", "Hg": "6 Cl (2 at 2.44 and 4 at 2.91 Å, the nearest two 180° apart)", "Cl1": "1 Hg at 2.44 Å, 2 Ag at 3.01 Å and 2 K at 3.07 Å", "Cl2": "2 Ag at 2.59 and 2.82 Å, 1 Hg at 2.91 Å and 2 K at 3.05 and 3.06 Å"}, "shortest_distances_of_other_pairs_Å": {"K–Ag": 3.78}, "lowest_mixture_of_other_formulas": [{"formula": "AgCl", "space_group": "Fm-3m", "share_of_atoms": 0.364, "formation_energy_eV_per_atom": -0.673, "structure_is_from": "the Materials Project"}, {"formula": "K4HgCl6", "space_group": "R-3c", "share_of_atoms": 0.333, "formation_energy_eV_per_atom": -1.914, "structure_is_by_analogy": true}, {"formula": "KHgCl3", "space_group": "Pnma", "share_of_atoms": 0.303, "formation_energy_eV_per_atom": -1.458, "structure_is_by_analogy": true}], "energy_above_that_mixture_meV_per_atom": 45}, "structure": {"cell": {"a": 7.336, "b": 12.867, "c": 6.475, "beta": 109.03}, "sites": [["K", "4g", 0, 0.3385, 0], ["Ag", "4h", 0, 0.1862, 0.5], ["Hg", "2a", 0, 0, 0], ["Cl", "4i", 0.196, 0, 0.7593], ["Cl", "8j", 0.2321, 0.1618, 0.2765]], "relaxed_in": "r²SCAN+rVV10", "before_relaxation": {"source": "a calculated one from the Alexandria database", "space_group": "C2/m", "cell": {"a": 7.359, "b": 13.931, "c": 6.748, "beta": 104.64}, "sites": [["K", "4g", 0, 0.3359, 0], ["Ag", "4h", 0, 0.1945, 0.5], ["Hg", "2a", 0, 0, 0], ["Cl", "4i", 0.2175, 0, 0.79], ["Cl", "8j", 0.2109, 0.168, 0.2694]]}}, "notes_on_the_results": {"notes": ["Through its 6 Cl, Ag shares edges with 3 Ag and 2 Hg, and corners with 2 Hg. Through its 6 Cl, Hg shares edges with 4 Ag, and corners with 4 Ag. That count leaves out K.", "No moments survive from a start with parallel spins.", "The band gap is indirect, from the zone-boundary point k = (0, 1, 0.5) to Γ. The least direct gap lies at Γ. Here k is in the reciprocal axes of the conventional cell."], "on_the_method": {"known_error": "On compounds with a large volume per atom in our tests, it missed measured formation enthalpies by 0.06 eV per atom and volumes by 1.7% on average. Its competing phases and elements may have used any of our builds. Put on one zero, their energies agreed within 0.13 meV per atom in nine of ten, but about one magnetic run in fifty ended in another state."}}, "run_times": {"relaxation_and_ground_state": ["The learned potential PET-MAD, first guess at the structure, which DFT may not use (11 atoms): 13 s on 4 vCPUs (AMD EPYC).", "r²SCAN+rVV10 single point, 2 runs (11 atoms): 11 s (3×3×3 k-mesh) and 27 s (36 k-points, spin-polarised) on 4 vCPUs (Intel Xeon).", "r²SCAN+rVV10 single point (11 atoms, 135 k-points): 12 s on 16 vCPUs (Intel Xeon).", "r²SCAN+rVV10 relaxation (11 atoms, 36 k-points, 7 steps): 14 s on 16 vCPUs (Intel Xeon).", "r²SCAN+rVV10 single point with band energies (11 atoms, 36 k-points, bands at 65 k-points): 6 s on 16 vCPUs (AMD EPYC).", "r²SCAN+rVV10 single point with band energies (11 atoms, 36 k-points, bands at 21 k-points): 20 s on 4 vCPUs (Intel Xeon).", "r²SCAN+rVV10+SOC single point with band energies (11 atoms, 3×3×3 k-mesh, bands at 10 k-points): 21 s on 16 vCPUs (Intel Xeon).", "Together these used 19 vCPU-minutes."]}}